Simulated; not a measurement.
{"formula": "K3Fe2Cl9", "space_group": "P-3m1", "property": "relaxed structure and formation energy", "method": {"name": "r²SCAN+U+rVV10 (U = 2.5 eV on Fe)", "program": "dft", "known_error": "On oxides and halides with a U in our tests, it missed measured formation enthalpies by 0.03 eV per atom and volumes by 2% on average. Its competing phases and elements may have used any of our builds. Put on one zero, their energies agreed within 0.13 meV per atom in nine of ten, but about one magnetic run in fifty ended in another state."}, "notes": ["A learned potential took the relaxation's first steps, and DFT finished it. No distortion of lower symmetry was looked for, except any that an order of spins or orbitals brings, so the crystal may be unstable against one.", "The hull is built from a list of measured and predicted phases of these elements, in the same method. Most of those were relaxed by a learned potential and then loosely by DFT, which in a few left the potential's cell as it was.", "The energies of the metals with a U, and of O₂, F₂ and Cl₂, each have a shift that is fitted to measured formation enthalpies.", "A label such as K1 counts that element's sites, in the structure's order.", "The formation energy is relative to bcc K, Fe's fitted energy and Cl₂'s fitted energy.", "Our list of phases has no other structure of this formula, so none was compared.", "In our tests on five chlorides and bromides, the gap in r²SCAN with a U was up to 1.5 eV too narrow.", "r²SCAN+U+rVV10 can choose the wrong magnetic order, or give one to a crystal that really has none."], "structure": {"cell": {"a": 6.837, "c": 8.457}, "sites": [["K", "1a", 0, 0, 0], ["K", "2d", "1/3", "2/3", 0.344], ["Fe", "2d", "1/3", "2/3", 0.8145], ["Cl", "3e", 0.5, 0, 0], ["Cl", "6i", 0.1689, 0.8311, 0.6748]], "relaxed_in": "r²SCAN+U+rVV10 (U = 2.5 eV on Fe)", "before_relaxation": {"source": "a calculated one from the Alexandria database", "space_group": "P-3m1", "cell": {"a": 7.016, "c": 8.722}, "sites": [["K", "1a", 0, 0, 0], ["K", "2d", "1/3", "2/3", 0.3241], ["Fe", "2d", "1/3", "2/3", 0.8113], ["Cl", "3e", 0.5, 0, 0], ["Cl", "6i", 0.1717, 0.8283, 0.6797]]}}, "values": {"formation_energy_eV_per_atom": -1.595, "energy_above_hull_meV_per_atom": 2, "band_gap_eV": 2.18, "gap_is_direct": false, "least_direct_gap_eV": 2.23, "density_g_per_cm3": 2.66, "volume_Å3_per_atom": 24.46, "magnetic_order": "antiferromagnetic", "kind_of_order_is_decided_in_this_method": true, "net_moment_μB_per_formula_unit": 0.0, "dimensions_of_bonding": 3, "is_polar": false, "nearest_neighbours_Å": {"Fe–Cl": 2.28, "K–Cl": 3.4}, "neighbours": {"K1": "12 Cl (6 at 3.40 and 6 at 3.42 Å) [KCl₁₂ cuboctahedron]", "K2": "12 Cl (3 at 3.41, 6 at 3.42 and 3 at 3.52 Å) [KCl₁₂ cuboctahedron]", "Fe": "6 Cl (3 at 2.28 and 3 at 2.52 Å) [FeCl₆ octahedron, uneven bonds, angles 85 to 96°]", "Cl1": "2 Fe at 2.52 Å (180° apart) and 4 K (2 at 3.42 and 2 at 3.52 Å)", "Cl2": "1 Fe at 2.28 Å and 4 K (1 at 3.40, 1 at 3.41 and 2 at 3.42 Å)"}, "shortest_distances_of_other_pairs_Å": {"K–Fe": 3.98}, "lowest_mixture_of_other_formulas": [{"formula": "KFeCl4", "space_group": "P2_1/c", "share_of_atoms": 0.857, "formation_energy_eV_per_atom": -1.492, "structure_is_from": "the Materials Project"}, {"formula": "KCl", "space_group": "Fm-3m", "share_of_atoms": 0.143, "formation_energy_eV_per_atom": -2.232, "structure_is_from": "the Materials Project"}], "energy_above_that_mixture_meV_per_atom": 2}, "notes_on_the_results": {"notes": ["Through its 6 Cl, Fe shares corners with 3 Fe (Fe–Cl–Fe 180°). That count leaves out K.", "Occupations of the d shells' natural orbitals, out of 1 for each spin, with U = 2.5 eV on Fe: Fe, majority 1.00 × 3, 0.99 × 2 and minority 0.33 × 2, 0.10, 0.09 × 2.", "The band gap is indirect, from A to L. The least direct gap lies at A."]}, "run_times": {"relaxation_and_ground_state": ["The learned potential PET-OMat, first guess at the structure, which DFT may not use (14 atoms): 9 s on 4 vCPUs (AMD EPYC).", "r²SCAN+U+rVV10 single point, 6 runs (14 atoms): from 18 s (36 k-points, light settings) to 39 s (48 k-points, spin-polarised, light settings) on 4 vCPUs (Intel Xeon), summing to 3.0 min.", "r²SCAN+U+rVV10 single point, 8 runs (spin-polarised): from 7 s (28 atoms, 24 k-points, light settings) to 15 s (14 atoms, 144 k-points) on 16 vCPUs, summing to 84 s.", "r²SCAN+U+rVV10 relaxation, 2 runs (14 atoms, 36 k-points, spin-polarised): 11 s (5 steps) and 14 s (6 steps) on 16 vCPUs (Intel Xeon).", "r²SCAN+U+rVV10 single point with band energies, 2 runs (14 atoms, 144 k-points, spin-polarised): 20 s (bands at 14 k-points) and 22 s (bands at 24 k-points) on 16 vCPUs (AMD EPYC).", "Together these used 53 vCPU-minutes."]}}